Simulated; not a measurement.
{"material": "amorphous SiO₂/largely crystalline HfO₂ with an oxide layer of 50% Ca and 50% Nb, at 3.6×10¹⁴ cations/cm²", "family": "thinner and thicker dipole layers between amorphous silica and largely crystalline hafnia", "design": {"dopant": "Ca", "codopant": "Nb", "share": 50, "cations": 4}, "added_cations_1e14_per_cm2": {"Ca": 1.81, "Nb": 1.81}, "method": "Learned potentials made this structure. NEP89 quenched the two films, and PET-MAD relaxed them, and then, with every mass set to 25 u, melted the middle of the stack at 5000 K, held it at 3200 K for 4.5 ps, cooled it to 1400 K in 9 ps and then to 100 K, and relaxed it. r²SCAN at 500 eV (PAW, Γ point, dipole correction) then relaxed it for up to 12 steps, towards 0.12 eV/Å. Atoms tagged 0 stayed where the potentials put them, and those tagged 2 moved as one body. The undoped stacks' and crystalline oxides' values were calculated beforehand in the DFT code, with the same PAW files. A threshold shift is the vacuum step of a blank, which is the same stack with a layer of HfO₂, less this stack's. The blank's layer has as many cations as this one. What HSE06 adds to the blank is taken from a blank with eight. No cell was tested for whether bonds still join the silica to the hafnia.", "check_against_measurements": "At this dose the method failed its check. With La, Al and Y, mean shifts from the blank were 0.165 V off, where predicting no shift gives 0.166, though the three came out in the measured order. From the stack with no layer, which wasn't the check's zero, they were 0.05 V off. The measured values were interpolated or scaled from other doses, and the other elements and quantities are unchecked at this one. No measured shift was compared for Ca. No measured shift was compared for Nb.", "limits": "There is no silicon channel, gate metal or fixed charge, and the layer was put at the interface by hand. The potentials have no explicit long-range electrostatics. PET-MAD's energies favour large dipoles more than r²SCAN's do, so it probably exaggerates differences between layers. The slab's free faces can set its gap. The melt's height is fixed by an assumed volume for each oxide, which the added thickness mostly repeats.", "note": "This is one small glass. Its step scatters from glass to glass by 0.6 to 1.2 V, depending on the layer, so only the mean of many is a prediction. A state's shares are as the DFT code divides it among the atoms, and another division would give other shares.", "zero_of_the_shifts": "The blank only adds HfO₂ to HfO₂, which should shift nothing, yet its vacuum step lies 0.21 ± 0.05 V from that of the stack with no layer, for an unknown cause. So the zero of these shifts is unsure by about that much, and those from the blank were mostly more negative than the measured ones.", "threshold_shift_of_all_cells_V": {"mean": -0.224, "standard_error": 0.067, "cells": 128, "mean_from_the_stack_with_no_layer": -0.011}, "r2SCAN": {"vacuum_step_hafnia_less_silica_eV": -0.566, "slab_gap_eV": 2.606, "highest_filled_state_shares": {"O": 0.96, "Si": 0.0, "Hf": 0.04, "Nb": 0.0, "Ca": 0.0}, "lowest_empty_state_shares": {"O": 0.32, "Si": 0.02, "Hf": 0.03, "Nb": 0.63, "Ca": 0.0}, "threshold_shift_V": -1.276, "largest_force_left_eV_per_angstrom": 0.107, "dopants": {"Ca": {"effective_coordination_number": 4.5, "oxygen_bond_angstrom": 2.315, "share_of_its_oxygens_on_Si": 0.22, "share_of_its_oxygens_on_Hf": 0.89}, "Nb": {"effective_coordination_number": 4.93, "oxygen_bond_angstrom": 1.934, "share_of_its_oxygens_on_Si": 0.4, "share_of_its_oxygens_on_Hf": 0.7}}, "Si_O_Si_bridges": 43, "oxygens_on_one_Si": 10, "O_O_bonds": 0}, "structure_from_the_learned_potentials": {"cell_angstrom": [10.5, 10.5, 28.0], "elements": "O Si O Si O O O Si Si Si Si O O O O O O O Si O O O O O O O O Si Si O O O Si Si Si Si O O O O O Si O Si Si O O Si O O O Si Si Si O O Si O O O O O O O O O O Si Si O O Si O O O Hf Hf O O O O Hf Hf O O Hf O O O Hf Hf O Hf O O O O O O Hf Hf Hf O Hf Hf O O O O O O O O O Hf Hf Hf O O O O Hf Hf O O O Hf O O Hf O Hf Hf O Hf O O O O Hf O O O O Nb O Nb O O O O Ca O O Ca", "tags": "00011100100010000111001100100010110000110000111000011111110011111011111012211122112222122111112111222211121111111112222122222211112121212212222211111111111", "positions_angstrom": [[5.39, 8.342, 5.89], [2.246, 3.444, 5.974], [2.34, 6.485, 7.958], [2.292, 8.848, 11.68], [9.132, 5.374, 10.71], [6.101, 9.544, 12.866], [1.194, 2.421, 5.256], [0.856, 8.887, 6.472], [7.785, 4.741, 10.099], [4.861, 2.137, 6.588], [2.404, 6.354, 6.329], [0.125, 1.775, 7.581], [9.666, 9.134, 10.327], [1.341, 10.381, 6.035], [5.27, 7.155, 8.206], [6.27, 3.005, 6.6], [5.158, 4.375, 8.449], [1.966, 2.174, 12.407], [1.536, 1.182, 11.245], [5.471, 6.585, 12.825], [3.773, 2.955, 5.681], [7.704, 4.504, 8.484], [8.671, 9.768, 12.72], [3.901, 5.968, 10.785], [3.962, 6.274, 5.96], [1.108, 8.76, 8.07], [2.323, 8.005, 10.293], [6.443, 4.4, 7.453], [5.823, 9.786, 6.504], [7.312, 9.922, 5.915], [7.386, 10.328, 10.483], [1.628, 7.661, 5.734], [5.332, 6.54, 11.189], [6.441, 2.817, 11.671], [0.986, 2.712, 8.561], [5.941, 8.342, 9.061], [6.418, 5.698, 6.461], [5.719, 9.681, 8.132], [2.535, 10.396, 11.282], [0.774, 8.756, 12.324], [4.353, 1.982, 8.14], [0.433, 1.247, 6.078], [5.031, 0.62, 6.03], [8.786, 10.09, 6.467], [10.056, 9.684, 11.803], [5.426, 8.072, 10.577], [3.426, 8.43, 12.775], [1.553, 7.498, 8.971], [9.752, 8.802, 6.204], [9.444, 0.815, 5.616], [1.853, 4.984, 5.639], [2.915, 4.755, 11.221], [0.124, 5.245, 10.116], [0.823, 8.096, 15.808], [0.024, 0.71, 11.641], [3.361, 4.336, 12.683], [7.258, 10.37, 12.094], [3.133, 3.695, 9.998], [0.121, 3.906, 9.208], [8.699, 10.322, 8.083], [7.564, 8.161, 9.079], [6.549, 5.652, 10.615], [7.192, 4.114, 15.276], [0.248, 6.64, 9.334], [1.506, 1.728, 9.734], [2.088, 3.343, 7.573], [1.339, 5.17, 11.188], [8.384, 9.509, 9.433], [4.468, 3.144, 9.276], [5.294, 2.559, 10.569], [0.232, 9.494, 15.203], [5.295, 6.881, 6.604], [1.807, 8.836, 16.918], [7.725, 0.565, 22.74], [7.397, 9.315, 20.926], [0.943, 0.298, 16.827], [4.097, 0.703, 16.078], [6.768, 0.398, 19.14], [10.166, 0.57, 22.689], [4.869, 9.322, 20.73], [0.354, 2.195, 16.773], [2.88, 2.867, 13.985], [1.035, 4.065, 21.215], [2.474, 4.064, 22.742], [4.916, 7.57, 22.688], [8.871, 5.815, 22.315], [9.076, 4.933, 17.71], [7.725, 4.065, 22.744], [2.148, 2.315, 20.927], [6.648, 2.204, 18.398], [6.493, 2.369, 14.625], [8.479, 2.363, 17.945], [5.845, 5.496, 14.742], [3.12, 0.279, 17.762], [2.475, 0.564, 22.741], [6.496, 4.096, 19.091], [2.318, 1.204, 15.372], [4.083, 7.928, 18.131], [7.397, 2.316, 20.928], [3.62, 5.814, 22.316], [3.621, 9.314, 22.315], [6.285, 4.067, 21.216], [4.574, 1.679, 14.276], [7.478, 5.811, 18.534], [5.632, 7.864, 16.958], [2.147, 9.315, 20.927], [0.767, 4.149, 19.08], [5.688, 1.898, 16.635], [4.739, 9.412, 15.477], [9.552, 10.086, 17.519], [6.883, 1.42, 12.474], [8.15, 1.485, 14.978], [7.099, 9.2, 17.012], [1.259, 7.646, 19.155], [10.35, 2.444, 18.675], [1.034, 0.565, 21.216], [8.871, 2.316, 22.317], [10.166, 4.07, 22.685], [10.12, 2.322, 20.731], [4.201, 4.352, 15.179], [7.726, 7.565, 22.741], [1.035, 7.565, 21.213], [8.87, 9.315, 22.316], [2.475, 7.564, 22.739], [10.119, 9.324, 20.73], [10.119, 5.824, 20.73], [2.705, 9.019, 18.76], [2.029, 5.688, 17.205], [6.53, 7.624, 18.973], [0.158, 6.104, 18.321], [2.147, 5.814, 20.927], [8.196, 9.205, 18.693], [6.285, 7.565, 21.215], [0.9, 0.704, 18.991], [6.284, 0.565, 21.215], [6.34, 5.991, 16.844], [7.398, 5.814, 20.929], [10.166, 7.57, 22.686], [8.973, 7.304, 18.813], [3.62, 2.314, 22.317], [4.87, 2.321, 20.733], [4.915, 4.069, 22.688], [4.916, 0.567, 22.687], [4.869, 5.824, 20.732], [2.588, 5.624, 15.521], [10.304, 7.1, 16.533], [5.026, 8.338, 13.877], [1.566, 4.172, 14.87], [4.288, 6.872, 15.287], [6.143, 3.71, 12.987], [7.717, 3.294, 10.827], [8.512, 9.8, 15.37], [1.698, 7.16, 14.789], [6.566, 7.584, 14.795], [9.284, 3.443, 15.842]]}, "structure_after_r2SCAN": {"cell_angstrom": [10.5, 10.5, 28.0], "elements": "O Si O Si O O O Si Si Si Si O O O O O O O Si O O O O O O O O Si Si O O O Si Si Si Si O O O O O Si O Si Si O O Si O O O Si Si Si O O Si O O O O O O O O O O Si Si O O Si O O O Hf Hf O O O O Hf Hf O O Hf O O O Hf Hf O Hf O O O O O O Hf Hf Hf O Hf Hf O O O O O O O O O Hf Hf Hf O O O O Hf Hf O O O Hf O O Hf O Hf Hf O Hf O O O O Hf O O O O Nb O Nb O O O O Ca O O Ca", "tags": "00011100100010000111001100100010110000110000111000011111110011111011111012211122112222122111112111222211121111111112222122222211112121212212222211111111111", "positions_angstrom": [[5.39, 8.342, 5.89], [2.246, 3.444, 5.974], [2.34, 6.485, 7.958], [2.278, 8.856, 11.661], [9.131, 5.382, 10.706], [6.083, 9.571, 12.812], [1.194, 2.421, 5.256], [0.856, 8.887, 6.472], [7.782, 4.755, 10.094], [4.861, 2.137, 6.588], [2.404, 6.354, 6.329], [0.125, 1.775, 7.581], [9.666, 9.146, 10.315], [1.341, 10.381, 6.035], [5.27, 7.155, 8.206], [6.27, 3.005, 6.6], [5.158, 4.375, 8.449], [1.97, 2.204, 12.38], [1.54, 1.193, 11.237], [5.47, 6.599, 12.785], [3.773, 2.955, 5.681], [7.704, 4.504, 8.484], [8.658, 9.792, 12.684], [3.898, 5.981, 10.734], [3.962, 6.274, 5.96], [1.108, 8.76, 8.07], [2.32, 8.007, 10.281], [6.443, 4.4, 7.453], [5.823, 9.786, 6.504], [7.312, 9.922, 5.915], [7.374, 10.338, 10.449], [1.628, 7.661, 5.734], [5.323, 6.548, 11.162], [6.431, 2.835, 11.652], [0.986, 2.712, 8.561], [5.941, 8.342, 9.061], [6.418, 5.698, 6.461], [5.719, 9.681, 8.132], [2.524, 10.402, 11.262], [0.761, 8.76, 12.298], [4.353, 1.982, 8.14], [0.433, 1.247, 6.078], [5.031, 0.62, 6.03], [8.786, 10.09, 6.467], [10.051, 9.703, 11.79], [5.418, 8.085, 10.567], [3.419, 8.421, 12.725], [1.553, 7.498, 8.971], [9.752, 8.802, 6.204], [9.444, 0.815, 5.616], [1.853, 4.984, 5.639], [2.913, 4.775, 11.193], [0.121, 5.251, 10.106], [0.846, 8.199, 15.714], [0.026, 0.726, 11.633], [3.369, 4.379, 12.656], [7.245, 10.394, 12.06], [3.119, 3.704, 9.978], [0.121, 3.906, 9.208], [8.699, 10.322, 8.083], [7.564, 8.157, 9.067], [6.547, 5.674, 10.585], [7.195, 4.151, 15.208], [0.242, 6.64, 9.315], [1.512, 1.727, 9.722], [2.088, 3.343, 7.573], [1.336, 5.185, 11.173], [8.379, 9.508, 9.428], [4.459, 3.15, 9.271], [5.285, 2.568, 10.553], [0.236, 9.585, 15.102], [5.295, 6.881, 6.604], [1.824, 8.957, 16.816], [7.667, 0.667, 22.606], [7.339, 9.417, 20.793], [0.896, 0.394, 16.768], [4.088, 0.743, 16.034], [6.734, 0.483, 19.017], [10.108, 0.672, 22.556], [4.81, 9.424, 20.597], [0.29, 2.277, 16.652], [2.887, 2.898, 13.963], [0.977, 4.167, 21.082], [2.416, 4.166, 22.608], [4.858, 7.672, 22.555], [8.813, 5.918, 22.182], [9.078, 5.003, 17.605], [7.667, 4.167, 22.611], [2.09, 2.417, 20.794], [6.61, 2.303, 18.318], [6.485, 2.399, 14.597], [8.419, 2.462, 17.834], [5.838, 5.522, 14.684], [3.177, 0.347, 17.746], [2.417, 0.666, 22.608], [6.468, 4.205, 18.972], [2.321, 1.302, 15.358], [4.052, 7.939, 18.021], [7.339, 2.419, 20.795], [3.562, 5.917, 22.183], [3.562, 9.416, 22.182], [6.227, 4.169, 21.083], [4.568, 1.702, 14.21], [7.481, 5.89, 18.433], [5.626, 7.915, 16.884], [2.089, 9.417, 20.794], [0.752, 4.255, 18.957], [5.663, 1.948, 16.562], [4.711, 9.454, 15.406], [9.512, 10.174, 17.424], [6.876, 1.439, 12.432], [8.131, 1.512, 14.891], [7.083, 9.259, 16.909], [1.239, 7.743, 19.029], [10.291, 2.587, 18.543], [0.976, 0.668, 21.083], [8.813, 2.418, 22.184], [10.108, 4.173, 22.552], [10.062, 2.424, 20.598], [4.19, 4.392, 15.134], [7.668, 7.667, 22.608], [0.977, 7.668, 21.08], [8.812, 9.417, 22.182], [2.417, 7.666, 22.606], [10.061, 9.427, 20.596], [10.061, 5.926, 20.597], [2.734, 9.081, 18.673], [2.021, 5.786, 17.104], [6.498, 7.699, 18.861], [0.15, 6.211, 18.199], [2.089, 5.916, 20.794], [8.162, 9.296, 18.598], [6.227, 7.668, 21.082], [0.857, 0.849, 18.861], [6.226, 0.667, 21.082], [6.359, 6.05, 16.742], [7.34, 5.917, 20.796], [10.108, 7.672, 22.553], [8.95, 7.403, 18.679], [3.562, 2.416, 22.184], [4.812, 2.423, 20.6], [4.857, 4.172, 22.555], [4.858, 0.669, 22.554], [4.811, 5.926, 20.598], [2.576, 5.686, 15.427], [10.303, 7.214, 16.424], [5.014, 8.364, 13.835], [1.548, 4.232, 14.792], [4.28, 6.91, 15.214], [6.127, 3.749, 12.944], [7.712, 3.308, 10.814], [8.509, 9.818, 15.29], [1.709, 7.243, 14.701], [6.555, 7.627, 14.722], [9.308, 3.568, 15.68]]}, "run_times": ["melt and quench of 2 cells with the learned potential PET-MAD, 64 runs (155 atoms): 2,238 to 5,243 s each on 4 vCPUs (AMD EPYC, Intel Xeon).", "r²SCAN relaxation, 128 runs (155 atoms): 98 to 640 s each on 16 vCPUs (AMD EPYC, Intel Xeon).", "HSE06 single point, 4 runs (155 atoms): 400 to 647 s each on 16 vCPUs (AMD EPYC)."]}